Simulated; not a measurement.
{"formula": "LaIrGaN", "space_group": "P4/nmm", "property": "Mössbauer parameters", "of": {"nucleus": "193Ir"}, "method": {"name": "r²SCAN", "program": "dft", "known_error": "These runs use's own PAW data, which differ from the ground state's."}, "notes": ["Spin–orbit coupling is left out, which can move the gradients at and beside Ir. In our tests it moved some heavy elements' by next to nothing, and Bi's in Bi₂Se₃ by over half."], "structure": {"origin_choice": 2, "cell": {"a": 3.999, "c": 8.743}, "sites": [["La", "2c", 0.25, 0.25, 0.3502], ["Ir", "2a", 0.75, 0.25, 0], ["Ga", "2c", 0.25, 0.25, 0.8383], ["N", "2c", 0.25, 0.25, 0.6178]], "relaxed_in": "r²SCAN", "starting_structure": "a calculated one from the Alexandria database"}, "values": {"sites": {"Ir": {"isomer_shift_mm_per_s": -0.05, "quadrupole_splitting_mm_per_s": 3.22, "Vzz_1e21_V_per_m2": 20.9, "asymmetry": 0, "Vzz_axis": "along c"}}}, "ground_state": {"method": "r²SCAN", "program": "dft", "energy_above_hull_meV_per_atom": 36, "magnetic_order": "none"}, "notes_on_the_results": {"notes": ["The parameters are for atoms at rest. Velocities are for the γ ray of 73 keV. The splitting has the sign of eQVzz, for the ground level's tabulated quadrupole moment Q of +751 mb (Stone, IAEA, INDC(NDS)-0833, 2021).", "By Löwdin's projections in the DFT code, Ir's d orbitals hold 8.07 electrons, and dxy + dx²−y² − (dxz + dyz)/2 − dz² is −0.07, with z along the axis of Vzz. These counts move charge from anions to cations, so they compare only between sites with like neighbours, and to about 0.03 electron. A positive imbalance makes Vzz more positive, but uneven p orbitals, which aren't counted, often outweigh it.", "The isomer shift is against Ir metal, from the density at the nucleus by a straight line that is fitted to the measured shifts of 7 sites. So few sites make the known error itself unsure, and five of them are complex ions, which we calculated in salts of our own choice."]}, "run_times": {"this_property": ["r²SCAN single point with electric field gradients (8 atoms, 2,890 k-points): 37 s on 4 vCPUs (Intel Xeon).", "r²SCAN single point with electric field gradients on a coarser k-mesh as a check (8 atoms, 1,210 k-points): 28 s on 4 vCPUs (Intel Xeon).", "r²SCAN single point (8 atoms, 648 k-points): 19 s on 4 vCPUs (AMD EPYC).", "Together these used 5.6 vCPU-minutes."]}}